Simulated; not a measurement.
{"formula": "LaNiSb", "space_group": "P6_3mc", "property": "plasma frequency and Fermi velocity", "method": {"name": "r²SCAN", "program": "The DFT code and BoltzTraP2 26.3.1", "known_error": "In our tests on 28 metals, its plasma frequencies missed the measured ones by 13% in the median and were mostly too high, most of all in the magnets Fe and FeSn, at 1.7 and 2.6 times the measured."}, "notes": ["BoltzTraP2 interpolated the bands from 135 irreducible k-points. The sums over the Fermi surface are at 300 K, without spin–orbit coupling. The plasma frequency is Drude's, unscreened. All electrons are taken to have one mean free path λ, which isn't calculated. Correlations that make electrons heavier are left out."], "values": {"plasma_frequency_eV": 2.19, "rms_fermi_velocity_1e5_m_per_s": 3.74, "resistivity_times_mean_free_path_1e-16_ohm_m2": 41.2, "lowest_plasma_frequency_eV": 1.32, "highest_plasma_frequency_eV": 2.51, "resistivity_times_mean_free_path_along_best_axis_1e-16_ohm_m2": 32.5, "resistivity_times_mean_free_path_along_worst_axis_1e-16_ohm_m2": 88.5}, "structure": {"cell": {"a": 4.398, "c": 8.531}, "sites": [["La", "2a", 0, 0, 0], ["Ni", "2b", "1/3", "2/3", 0.2416], ["Sb", "2b", "1/3", "2/3", 0.7507]], "relaxed_in": "r²SCAN", "starting_structure": "a calculated one from the Alexandria database"}, "ground_state": {"method": "r²SCAN", "program": "dft", "energy_above_hull_meV_per_atom": 54, "magnetic_order": "none"}, "notes_on_the_results": {"notes": ["The plasma frequency is 2.51 eV in the ab plane and 1.32 along c, with a root mean square of 2.19. On their own k-mesh, these sums have 0.31 states per eV and atom at the Fermi level.", "The resistivity times λ is 32.5 × 10⁻¹⁶ Ω m² in the ab plane and 88.5 along c, with a harmonic mean of 41.2."]}, "run_times": {"this_property": ["r²SCAN single point with band energies, 2 runs (6 atoms, 405 k-points): 17 s (bands at 64 k-points) and 24 s (bands at 135 k-points) on 4 vCPUs (AMD EPYC).", "r²SCAN single point with band energies (6 atoms, 405 k-points, bands at 320 k-points): 13 s on 16 vCPUs (AMD EPYC).", "BoltzTraP2, band interpolation and Boltzmann transport, 2 runs (6 atoms, 6 bands): 4 s (64 irreducible k-points) and 5 s (135 irreducible k-points) on 4 vCPUs (AMD EPYC).", "Together these used 6.8 vCPU-minutes."]}}